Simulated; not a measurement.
{"formula": "PrCu2Si2", "space_group": "I4/mmm", "property": "Bader charges", "method": {"name": "r²SCAN, with Bader's analysis of the density", "program": "our DFT code", "known_error": "In our tests on ten compounds of lanthanides with 4f in the core, our DFT code's charge on the lanthanide was 0.03 to 0.08 e higher than VASP's, and no other element's differed by more."}, "notes": ["A Bader charge is not an oxidation state: in a salt it's usually smaller, and in an alloy it also counts how the atoms share the space.", "Our own script averages the atoms' charges, and gives any maximum of the density on a bond between two like atoms of a non-metal or metalloid to those atoms.", "Electrons between the atoms, as in an electride, count as an atom's unless the density has a maximum there.", "The remaining notes are on the crystal's structure and ground state.", "Pr is calculated as trivalent, with its 4f electrons held in the core, so their moment and levels are left out. Its PAW file is pslibrary's, regenerated with an added f projector that was set by agreement with VASP."], "caution": "The crystal's structure or ground state is in some doubt; see the notes after the results.", "structure": {"cell": {"a": 4.094, "c": 9.901}, "sites": [["Pr", "2a", 0, 0, 0], ["Cu", "4d", 0, 0.5, 0.25], ["Si", "4e", 0, 0, 0.3777]], "relaxed_in": "r²SCAN", "starting_structure": "a calculated one from the Materials Project"}, "values": {"mean_charges_e": {"Pr": 1.53, "Cu": -0.29, "Si": -0.47}, "mean_basin_volumes_Å3": {"Pr": 19.3, "Cu": 14.2, "Si": 17.7}}, "ground_state": {"method": "r²SCAN", "program": "our DFT code", "energy_above_hull_meV_per_atom": 0, "magnetic_order_without_4f_moments": "none"}, "notes_on_the_results": {"notes": ["The remaining notes are on the crystal's structure and ground state.", "Learned potentials relaxed some other structures of this formula and put them higher, and DFT didn't calculate them, so one may still be lower."]}, "run_times": {"this_property": ["Our DFT code, r²SCAN single point with Bader charges (5 atoms, 1,125 k-points): 14 s on 4 vCPUs (AMD EPYC)."]}}